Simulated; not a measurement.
{"series": "Hyperfine couplings: added H atoms in amorphous In–Ga–Zn oxides in which Zn is 1/6 of the cations", "what_changes": "how much of the rest is Ga, in place of In, and the rate of cooling where the members' names differ in it", "about": "These values are gathered from the members' own records, and the series may have further members that aren't given here. A pair of members is compared in the methods that have both. The methods disagree on it if two put it in opposite orders, each by more than any stated margin, and it's otherwise too close to tell if one is within that margin. Signs are counted likewise. A percentage is null where the mean size is within the margin. Agreement between methods doesn't show that they're right.", "quantities": [{"quantity": "the mean over a film of the standard deviation of the whole ESR pattern at charge 0 (with a neutral H atom or a hole on O), in mT", "methods_and_checks": ["Plane-wave PAW DFT in VASP 6.6.1, with the potentials In_d, Ga_d_GW, Zn, O and H, at 450 eV, in a periodic amorphous cell of about 72 metal atoms, made self-consistent at the one k-point (¼, ¼, ¼). Each run begins with a rough one in PBEsol, which in a charged cell gives a BRMIX warning, as it starts from neutral atoms. Every run is a single point at a structure that r²SCAN relaxed in our DFT code, in a cell that a learned potential had quenched. A defect's structure is a minimum from a search about one site. It needn't be the lowest there, nor its charge the stable one. The cell has one defect for about 100 O, and a uniform background cancels any charge. Its O are matched to the perfect film's by the least movement, which also names any vacant site, and a distance from the defect is from the nearest of that site and its H. r²SCAN and LAK are meta-GGAs, and HSE06 is a screened hybrid. A hyperfine coupling, as ESR or ENDOR sees it, is between the cell's one unpaired electron and a nucleus, with the atoms at rest, scalar relativity and no spin–orbit coupling. It has an isotropic (Fermi contact) part and a dipolar one, and its principal values include both. The core's polarisation is included for O, and left out for the metals. The nuclear g-factors are 5.586 for ¹H, −0.758 for ¹⁷O, 1.231 for ¹¹⁵In, 1.344 for ⁶⁹Ga and 0.350 for ⁶⁷Zn, from PySCF's table. An atom's spin is that within its own sphere, so the atoms' spins add up to less than one, and H's small sphere holds only about 37% of a neutral H atom's. The spread is the share of the atoms over which the spin lies, by the participation ratio of their spins' sizes. The pattern's standard deviation is that in field of all the ESR lines together, resolved splittings included, from the couplings of all the cell's In, Ga and H, taken as those isotopes, over all directions, at a g of 2 and in a much greater field. It isn't one line's width, and where one nucleus gives most of it, ESR may see separate lines. In, Ga and Zn count as bonded to O within 2.65, 2.35 and 2.5 Å, and to H within 2.45, 2.2 and 2.25, and H to O within 1.3. Such a form is almost never the stable one, and many sites have none. Of about 2,100, 99% lay over the mean of the two neighbouring charges in HSE06, and a neutral H atom by 1.7 to 3.2 eV. In eight small radicals in r²SCAN, each element's largest principal values were on average within 3% of those of PySCF with all electrons. In another, whose spin lies in a p orbital of O, r²SCAN's isotropic part there was 50% too large, and HSE06's 4%. At a Zn with spin in its d shell, the core's term that is left out can exceed the isotropic coupling. In six defects' cells in r²SCAN, four k-points moved the largest isotropic coupling by at most 3%, though in three the gap closed, so a larger cell, which wasn't tried, might not hold the electron so. LAK's and HSE06's values are at r²SCAN's structure, and would differ at their own. No second code has repeated a film. Against the largest principal values at ten nuclei, of interstitial Zn in ZnSe, H in CaF₂, muonium in MgO and the radicals ZnH, GaO and InO, HSE06's median miss was 5%, with eight within 30%, which passes our bars of 15% and three quarters. r²SCAN's was 5%, and LAK's 6%. But the only Ga and In among them, in GaO and InO, were 46 and 68% too small in HSE06, 30 and 44% in r²SCAN, and 10 and 12% in LAK. We found no measured coupling of a vacancy, or in a film. Sites with no such form, which can be most of them, give no value. Two sites that lead to one form count once, and a quantity is over those that have it in all its methods. The methods share their atoms, so they can agree on a difference that is only the sample's scatter."], "members": [{"member": "In:Ga:Zn = 5:0:1, cooled at 30 K/ps", "note": "Over 4 values, with a standard error of about 6.1. In 3, the form relaxes to another structure in HSE06, and ionises. In 1, the form lies over another that a wider search found at its site.", "r²SCAN": 30.3, "LAK": 28.9, "HSE06": 33.0}, {"member": "In:Ga:Zn = 4:1:1, cooled at 10 K/ps", "note": "Over 5 values, with a standard error of about 5.4. In 4, the form relaxes to another structure in HSE06, and ionises.", "r²SCAN": 27.8, "LAK": 26.9, "HSE06": 28.2}, {"member": "In:Ga:Zn = 0:5:1, cooled at 10 K/ps", "note": "Over 6 values, with a standard error of about 0.4.", "r²SCAN": 21.1, "LAK": 21.2, "HSE06": 21.4}], "agreement": {"margin": 8.6, "all methods": {"on_each_member's_sign": {"agree": 3, "disagree": 0}, "on_each_pair's_order": {"agree": 0, "disagree": 0, "too_close_to_tell": 3}}, "LAK against r²SCAN": {"on_each_member's_sign": {"agree": 3, "disagree": 0}, "on_each_pair's_order": {"agree": 0, "disagree": 0, "too_close_to_tell": 3}, "mean_difference": -0.733, "mean_absolute_difference_as_percent_of_the_mean_size": 3.0, "mean_absolute_difference_in_changes_between_members_as_percent_of_their_mean_size": null}, "HSE06 against r²SCAN": {"on_each_member's_sign": {"agree": 3, "disagree": 0}, "on_each_pair's_order": {"agree": 1, "disagree": 0, "too_close_to_tell": 2}, "mean_difference": 1.13, "mean_absolute_difference_as_percent_of_the_mean_size": 4.3, "mean_absolute_difference_in_changes_between_members_as_percent_of_their_mean_size": null}}}, {"quantity": "the mean over a film of ¹H's isotropic coupling at an H that isn't a hydroxyl's at charge 0 (with a neutral H atom or a hole on O), in MHz", "methods_and_checks": ["Plane-wave PAW DFT in VASP 6.6.1, with the potentials In_d, Ga_d_GW, Zn, O and H, at 450 eV, in a periodic amorphous cell of about 72 metal atoms, made self-consistent at the one k-point (¼, ¼, ¼). Each run begins with a rough one in PBEsol, which in a charged cell gives a BRMIX warning, as it starts from neutral atoms. Every run is a single point at a structure that r²SCAN relaxed in our DFT code, in a cell that a learned potential had quenched. A defect's structure is a minimum from a search about one site. It needn't be the lowest there, nor its charge the stable one. The cell has one defect for about 100 O, and a uniform background cancels any charge. Its O are matched to the perfect film's by the least movement, which also names any vacant site, and a distance from the defect is from the nearest of that site and its H. r²SCAN and LAK are meta-GGAs, and HSE06 is a screened hybrid. A hyperfine coupling, as ESR or ENDOR sees it, is between the cell's one unpaired electron and a nucleus, with the atoms at rest, scalar relativity and no spin–orbit coupling. It has an isotropic (Fermi contact) part and a dipolar one, and its principal values include both. The core's polarisation is included for O, and left out for the metals. The nuclear g-factors are 5.586 for ¹H, −0.758 for ¹⁷O, 1.231 for ¹¹⁵In, 1.344 for ⁶⁹Ga and 0.350 for ⁶⁷Zn, from PySCF's table. An atom's spin is that within its own sphere, so the atoms' spins add up to less than one, and H's small sphere holds only about 37% of a neutral H atom's. The spread is the share of the atoms over which the spin lies, by the participation ratio of their spins' sizes. The pattern's standard deviation is that in field of all the ESR lines together, resolved splittings included, from the couplings of all the cell's In, Ga and H, taken as those isotopes, over all directions, at a g of 2 and in a much greater field. It isn't one line's width, and where one nucleus gives most of it, ESR may see separate lines. In, Ga and Zn count as bonded to O within 2.65, 2.35 and 2.5 Å, and to H within 2.45, 2.2 and 2.25, and H to O within 1.3. Such a form is almost never the stable one, and many sites have none. Of about 2,100, 99% lay over the mean of the two neighbouring charges in HSE06, and a neutral H atom by 1.7 to 3.2 eV. In eight small radicals in r²SCAN, each element's largest principal values were on average within 3% of those of PySCF with all electrons. In another, whose spin lies in a p orbital of O, r²SCAN's isotropic part there was 50% too large, and HSE06's 4%. At a Zn with spin in its d shell, the core's term that is left out can exceed the isotropic coupling. In six defects' cells in r²SCAN, four k-points moved the largest isotropic coupling by at most 3%, though in three the gap closed, so a larger cell, which wasn't tried, might not hold the electron so. LAK's and HSE06's values are at r²SCAN's structure, and would differ at their own. No second code has repeated a film. Against the largest principal values at ten nuclei, of interstitial Zn in ZnSe, H in CaF₂, muonium in MgO and the radicals ZnH, GaO and InO, HSE06's median miss was 5%, with eight within 30%, which passes our bars of 15% and three quarters. r²SCAN's was 5%, and LAK's 6%. But the only Ga and In among them, in GaO and InO, were 46 and 68% too small in HSE06, 30 and 44% in r²SCAN, and 10 and 12% in LAK. We found no measured coupling of a vacancy, or in a film. Sites with no such form, which can be most of them, give no value. Two sites that lead to one form count once, and a quantity is over those that have it in all its methods. The methods share their atoms, so they can agree on a difference that is only the sample's scatter."], "members": [{"member": "In:Ga:Zn = 5:0:1, cooled at 30 K/ps", "note": "Over 4 values, with a standard error of about 104. In 3, the form relaxes to another structure in HSE06, and ionises. In 1, the form lies over another that a wider search found at its site.", "r²SCAN": 831.0, "LAK": 813.0, "HSE06": 894.0}, {"member": "In:Ga:Zn = 4:1:1, cooled at 10 K/ps", "note": "Over 5 values, with a standard error of about 52. In 4, the form relaxes to another structure in HSE06, and ionises.", "r²SCAN": 972.0, "LAK": 966.0, "HSE06": 1015.0}, {"member": "In:Ga:Zn = 0:5:1, cooled at 10 K/ps", "note": "Over 6 values, with a standard error of about 25.", "r²SCAN": 1154.0, "LAK": 1161.0, "HSE06": 1175.0}], "agreement": {"margin": 146.0, "all methods": {"on_each_member's_sign": {"agree": 3, "disagree": 0}, "on_each_pair's_order": {"agree": 2, "disagree": 0, "too_close_to_tell": 1}}, "LAK against r²SCAN": {"on_each_member's_sign": {"agree": 3, "disagree": 0}, "on_each_pair's_order": {"agree": 2, "disagree": 0, "too_close_to_tell": 1}, "mean_difference": -5.67, "mean_absolute_difference_as_percent_of_the_mean_size": 1.0, "mean_absolute_difference_in_changes_between_members_as_percent_of_their_mean_size": 7.7}, "HSE06 against r²SCAN": {"on_each_member's_sign": {"agree": 3, "disagree": 0}, "on_each_pair's_order": {"agree": 2, "disagree": 0, "too_close_to_tell": 1}, "mean_difference": 42.3, "mean_absolute_difference_as_percent_of_the_mean_size": 4.3, "mean_absolute_difference_in_changes_between_members_as_percent_of_their_mean_size": 13.0}}}]}